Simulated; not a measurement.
{"formula": "Sr2Bi2CuO6", "space_group": "Cccm", "property": "magnetic ground state among collinear orders", "method": {"name": "r²SCAN+rVV10", "program": "dft", "known_error": "On oxides and halides that come out as metals without a U in our tests, it told rightly whether a magnet has a net moment or is an antiferromagnet in 25 of 44, and gave moments to 32 of 38 that have no magnetic order. Its competing phases and elements may have used any of our builds. Put on one zero, their energies agreed within 0.13 meV per atom in nine of ten, but about one magnetic run in fifty ended in another state."}, "notes": ["The moments are spins alone, and a site's is that within a sphere whose radius is about 0.4 of its atom's shortest bond.", "The values with spin–orbit coupling rest on a further run, with no atom moved and the spins started along c. All the others leave it out.", "r²SCAN binds monovalent Cu in oxides too weakly against divalent Cu and the metal, by about 0.1 eV for each Cu atom in our test against measurement. So it makes Cu₂O unstable against CuO and Cu, though the real one is stable.", "Without a U, r²SCAN+rVV10 can turn an insulating oxide or halide with moments into a metal.", "r²SCAN+rVV10 can give a metal moments that are too large, or that the real one lacks, and can choose the wrong order."], "caution": "Some of these results are doubtful; see the notes after them.", "values": {"magnetic_order": "antiferromagnetic", "kind_of_order_is_decided_in_this_method": true, "net_moment_μB_per_formula_unit": 0.0, "site_moments_μB": {"Cu": [0.31, -0.31]}, "with_spin_orbit": {"sizes_of_spin_moments_μB": {"Cu": 0.28}}, "without_it_on_the_same_k_points": {"sizes_of_spin_moments_μB": {"Cu": 0.29}}, "list_of_orders": [{"order": "the ground state's order (spins opposed in all of the Cu–Cu pairs at 3.71 Å and all at 12.70 Å)", "energy_meV_per_magnetic_atom": -12.3}, {"order": "spins opposed in all of the Cu–Cu pairs at 3.71 Å and none at 12.70 Å", "energy_meV_per_magnetic_atom": -12.3}, {"order": "spins opposed in half of the Cu–Cu pairs at 3.71 Å and half at 12.70 Å", "energy_meV_per_magnetic_atom": -3.6}, {"order": "no moments", "energy_meV_per_magnetic_atom": 0}]}, "structure": {"cell": {"a": 5.427, "b": 24.94, "c": 5.073}, "sites": [["Sr", "8l", 0.2475, 0.6792, 0], ["Bi", "8l", 0.2301, 0.0639, 0], ["Cu", "4e", 0.25, 0.25, 0], ["O", "8h", 0, 0.249, 0.25], ["O", "8l", 0.1602, 0.933, 0], ["O", "8l", 0.2308, 0.3553, 0]], "relaxed_in": "r²SCAN+rVV10", "starting_structure": "a calculated one from the Open Quantum Materials Database"}, "ground_state": {"method": "r²SCAN+rVV10", "program": "dft", "energy_above_hull_meV_per_atom": 44}, "notes_on_the_results": {"notes": ["By their coarse meshes of k-points, the list's energies can be several meV off.", "Spins are opposed in all of the Cu–Cu pairs at 3.71 Å and in none at 5.07 Å. The spins form alternating (110) layers, 2.7 Å apart. The pairs that O bridges at over 140° are Cu–O–Cu at 3.71 Å (178°), all opposed.", "This is the lowest state found from eight collinear starts. The list's distances and energies, per Cu, are from rougher runs with fewer k-points, on the structure relaxed from parallel spins. With the two compared states relaxed and with the full k-points, this state lies 18.1 meV per Cu below the state without moments."]}}